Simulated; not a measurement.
{"formula": "SrMg2V2O8", "space_group": "I4_1cd", "property": "spin–orbit splittings at the band edges", "method": {"name": "r²SCAN with spin–orbit coupling", "program": "dft", "known_error": "In our tests on 11 semiconductors with no atom heavier than tellurium, r²SCAN's split-off energies were typically 5% under the measured ones (in Carrier and Wei, arXiv:cond-mat/0403409), while its gaps are usually too narrow, and its spin splittings have had only one test against measurement (Sakano et al., arXiv:1205.3005)."}, "notes": ["The bands, and so the gap, were made self-consistent with spin–orbit coupling, with no atom moved.", "Coordinates of k are in the reciprocal axes of the conventional cell.", "The remaining notes are on the crystal's structure and ground state.", "In our tests on thirteen oxides of pentavalent V, the gap in r²SCAN was from 13% narrower than the measured one to 30% wider, and more often wider."], "structure": {"cell": {"a": 12.23, "c": 8.446}, "sites": [["Sr", "8a", 0, 0, 0], ["Mg", "16b", 0.1662, 0.1688, 0.2825], ["V", "16b", 0.0807, 0.2604, 0.9129], ["O", "16b", 0.001, 0.1723, 0.3165], ["O", "16b", 0.0024, 0.3538, 0.5032], ["O", "16b", 0.157, 0.1821, 0.043], ["O", "16b", 0.16, 0.3305, 0.7763]], "relaxed_in": "r²SCAN", "starting_structure": "a calculated one from the Materials Cloud three-dimensional crystals database, as copied in the data set Massive Atomic Diversity"}, "values": {"r²SCAN_gap_without_the_coupling_eV": 3.99, "r²SCAN_gap_with_the_coupling_eV": 3.99, "valence_top_at": "zone-boundary point k = (0.5, 0.5, 0)", "conduction_bottom_at": "Γ", "valence_spin_splitting_meV": 0, "conduction_spin_splitting_meV": 0, "conduction_spin_splitting_coefficient_α_eV_Å": "under 0.05"}, "ground_state": {"method": "r²SCAN", "program": "dft", "energy_above_hull_meV_per_atom": 0, "magnetic_order": "none"}, "notes_on_the_results": {"notes": ["Without the coupling, neither edge is a threefold level that lies clear of the other bands, so no split-off energy is given.", "Spins at the valence edge: the band's two branches lie within 1 meV of each other. At the zone-boundary point k = (0.5, 0.5, 0) the level is fourfold, or nearly, so no one linear coefficient describes it.", "Spins at the conduction edge: the band's two branches lie within 1 meV of each other. Near Γ they have no splitting that is linear in k, or one with a coefficient under 0.05 eV Å."]}, "run_times": {"this_property": ["r²SCAN+SOC single point with band energies (52 atoms, 3×3×3 k-mesh, with a search for the band edges over many further k-points): 3.6 min on 16 vCPUs (AMD EPYC)."]}}